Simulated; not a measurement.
{"formula": "Th3SnN3", "space_group": "C2/m", "property": "magnetic moments under pressure", "method": {"name": "r²SCAN, from cells of slightly less and more volume with the shape and atoms relaxed, at 0 K", "program": "dft", "known_error": "In our tests of r²SCAN on three strongly magnetic metals, the net moment's fall with pressure was within 12% of the measured one in two of them, but three times too small in YFe₂, and in 29 crystals whose d ln m/d ln V was 1 or more, another meta-GGA found no magnetic order in half, and typically differed by a factor of two in the rest."}, "notes": ["The values leave out spin–orbit coupling."], "caution": "Some of these results are doubtful; see the notes after them.", "values": {"log_moment_slope_with_log_volume": null, "hydrostatic_bulk_modulus_GPa": 106}, "structure": {"cell": {"a": 14.355, "b": 3.982, "c": 12.495, "beta": 120.45}, "sites": [["Th", "4i", 0.1254, 0, 0.4362], ["Th", "4i", 0.127, 0, 0.8995], ["Th", "4i", 0.3481, 0, 0.7982], ["Sn", "4i", 0.3882, 0, 0.3341], ["N", "4i", 0.0633, 0, 0.1986], ["N", "4i", 0.3072, 0, 0.5941], ["N", "4i", 0.3306, 0, 0.9843]], "relaxed_in": "r²SCAN", "starting_structure": "a calculated one from the Alexandria database"}, "ground_state": {"method": "r²SCAN", "program": "dft", "energy_above_hull_meV_per_atom": 0, "magnetic_order": "ferromagnetic", "kind_of_order_is_decided_in_this_method": false}, "notes_on_the_results": {"notes": ["With 2% less and more volume (steps of 0.02 in ln V), and the shape and atoms relaxed, in the same magnetic order, the pressure changes by +2.20 and −2.04 GPa, which is a bulk modulus of 106 GPa. Each 1% of volume changes a by 0.35%, b by 0.22% and c by 0.41%, and the angles too.", "The integral of the spin density's size, which is 0.05 μB per atom, changes by +2.20% when squeezed and by −0.73% when stretched. Those make no single slope, as where the spin state changes. The squeezed side alone gives a d ln m/d ln V of −1.10 and the stretched side −0.36, and neither counts as a result.", "The remaining notes are on the crystal's structure and ground state.", "The magnetic order is undecided, since a rougher run with opposed spins, which are slight within the atomic spheres, ended near or below parallel spins and wasn't followed up. DFT often gives a metal weak moments that the real one lacks, so this one's may not be real."]}, "run_times": {"this_property": ["r²SCAN relaxation in a fixed cell, 7 runs (14 atoms, 320 k-points, spin-polarised): from 59 s (4 steps) to 3.9 min (5 steps) on 16 vCPUs, summing to 16 min."]}}